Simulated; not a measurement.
{"formula": "FeIr3", "space_group": "Pm-3m", "property": "dilute substitutional solute", "of": {"solute": "Te"}, "method": {"name": "r²SCAN supercell, relaxed in a fixed cell and corrected for its strain", "program": "dft", "known_error": "In pure non-magnetic metals, plain r²SCAN missed 22 measured heats of solution by 0.13 eV on average and up to 0.5, 32 changes of volume by 0.6 Å³ and up to 3.8, with transition metals' the worst, and 18 bindings with a vacancy by 0.07 eV and up to 0.2, and all three heats at saturation were 0.3 to 0.7 eV too high; no compound was checked; no magnet was checked in this functional."}, "notes": ["One atom of Te took the place of one of Ir or Fe in an antiferromagnetic supercell of 64 atoms that repeats every 10.7 Å, and the atoms were relaxed in the fixed cell. Each of three unlike sites was calculated.", "The values leave out spin–orbit coupling.", "The remaining notes are on the crystal's structure and ground state.", "A real form can lie above another if it is made at high pressure or temperature. DFT can also misrank two forms, as r²SCAN puts rutile above anatase, and hcp Co above bcc.", "r²SCAN puts the magnetic metals Cr, Fe and Co too low in energy beside many of their compounds, so one that has been made can seem unstable, most of all where that element is among its competing phases.", "r²SCAN can give a metal moments that are too large, or that the real one lacks, and can choose the wrong order."], "caution": "The crystal's structure or ground state is in some doubt; see the notes after the results.", "structure": {"cell": {"a": 3.806}, "sites": [["Fe", "1a", 0, 0, 0], ["Ir", "3c", 0, 0.5, 0.5]], "relaxed_in": "r²SCAN", "starting_structure": "a calculated one from the Materials Project"}, "values": {"replaces": "Ir", "heat_of_solution_from_its_element_eV": 1.34, "chemical_potential_of_the_replaced_atom_for_that_heat_from_its_element_eV": -0.03, "heat_of_solution_at_saturation_eV": 1.84, "change_of_volume_Å3_per_solute_atom": 7.5}, "ground_state": {"method": "r²SCAN", "program": "dft", "energy_above_hull_meV_per_atom": 31, "magnetic_order": "antiferromagnetic"}, "notes_on_the_results": {"notes": ["Its heat of solution on Ir is 1.34 eV, counted from trigonal Te (space group P3_121). By these energies the host lies above a mixture of other phases, and so can't grow in equilibrium. The conditions that those would set stand in for its growth, with a chemical potential, counted from the element at 0 K, of −0.03 eV for Ir. The heat would be 1.47 eV on Ir and 2.09 eV on Fe. At saturation the heat on Ir is 1.84 eV, with chemical potentials, counted from the elements at 0 K, of −0.50 eV for Te and −0.03 eV for Ir, in equilibrium with solid FeIr₇ from Alexandria, solid FeIr (structure by analogy) and solid IrTe₂ from the Materials Project. That heat depends on how stable solid FeIr₇ and solid FeIr really are, for which only a predicted structure was used. The higher the heat at saturation, the less dissolves. The host lies 31 meV per atom above its competing phases of other formulas, and is taken as level with them for the chemical potentials, which is a convention: setting them by the host and some of those phases could move a heat by many times that much.", "With the Te on Ir, relaxing moves the nearest atoms: 8 Ir by 0.05 Å outwards; 4 Fe by 0.11 Å outwards. The Te stays on the site, and as nearest neighbours has 8 Ir at 2.74 Å and 4 Fe at 2.81 Å. By the cell's stress and the host's bulk modulus, each atom of Te would swell the crystal by 7.5 Å³, or 54% of a mean atom's volume. For the fixed cell's strain, 0.04 eV has been taken off its energy there. The Te itself has next to no moment. The cell has a net moment of 0.59 μB.", "On Ir the Te would change the volume by +7.2 Å³, and has 8 Ir at 2.74 Å and 4 Fe at 2.82 Å. On Fe it would change the volume by +8.8 Å³, and has 12 Ir at 2.75 Å.", "No site between the atoms was calculated. Each cell was relaxed again after the Te had been pushed 0.3 Å off its place, so that no symmetry could hold it. That gained no more than 0.02 eV. A lower form may still have been missed. Zero-point motion and the entropy of vibrations are left out.", "The remaining notes are on the crystal's structure and ground state.", "Another structure of this formula, one from the Materials Project in space group I4/mmm, lies 16 meV per atom below the crystal.", "In its magnetic order, a distortion strains the crystal by up to 0.6%, which is averaged out in the structure that is given."]}, "run_times": {"this_property": ["Choice of a supercell: 3 s on 16 vCPUs (AMD EPYC).", "r²SCAN single point (8 atoms, 1,536 k-points, spin-polarised): 13 s on 16 vCPUs (Intel Xeon).", "r²SCAN single point, 5 runs (spin-polarised): from 13 s (8 atoms, 1,536 k-points) to 5.3 min (64 atoms, 192 k-points) on 16 vCPUs (AMD EPYC), summing to 10 min.", "r²SCAN relaxation in a fixed cell, 9 runs (64 atoms, 16 k-points, spin-polarised): from 32 s (3 steps) to 3.4 min (5 steps) on 16 vCPUs (AMD EPYC), summing to 14 min.", "Together these used 6.7 vCPU-hours.", "Its runs, timed or not, include those on the perfect crystal, but not any shared ones behind its elements' energies and its competing phases."]}}